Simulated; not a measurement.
{"formula": "Sr2Ag2AsP", "space_group": "P-6m2", "property": "effective masses", "method": {"name": "r²SCAN without spin–orbit coupling or phonons, as the bare bands' conductivity masses, averaged over each edge's carriers at 300 K", "program": "The DFT code and BoltzTraP2 26.3.1"}, "notes": ["A carrier's mass is the harmonic mean over directions.", "The distance to the next band is the least at one k-point, among the states within 0.1 eV of the edge.", "Spin–orbit coupling splits a degenerate valence top, and can make the holes' density-of-states mass lighter."], "caution": "Some of these results are doubtful; see the notes after them.", "structure": {"cell": {"a": 4.475, "c": 8.345}, "sites": [["Sr", "2g", 0, 0, 0.2467], ["Ag", "1c", "1/3", "2/3", 0], ["Ag", "1f", "2/3", "1/3", 0.5], ["As", "1d", "1/3", "2/3", 0.5], ["P", "1e", "2/3", "1/3", 0]], "relaxed_in": "r²SCAN", "starting_structure": "a calculated one from the Open Quantum Materials Database"}, "values": {"electron_mass_mₑ": 0.059, "electron_masses_by_direction_mₑ": {"in the ab plane": 0.042, "along c": 0.32}, "electron_density_of_states_mass_mₑ": 0.072, "effective_density_of_conduction_states_at_300_K_per_cm3": 4.8e+17, "conduction_bottom_at": "Γ", "distance_to_the_next_conduction_band_eV": 0.54, "hole_mass_mₑ": 0.19, "hole_masses_by_direction_mₑ": {"in the ab plane": 0.14, "along c": 0.94}, "hole_density_of_states_mass_mₑ": 0.38, "effective_density_of_valence_states_at_300_K_per_cm3": 5.9e+18, "valence_top_at": "Γ", "distance_to_the_next_valence_band_eV": 0.0}, "ground_state": {"method": "r²SCAN", "program": "dft", "energy_above_hull_meV_per_atom": 5, "magnetic_order": "none"}, "notes_on_the_results": {"notes": ["Two bands meet at the valence top, to within 5 meV.", "The gap of these bands, 0.32 eV, is well under HSE06's with spin–orbit coupling, 0.57, so a light band's mass is probably too light.", "The remaining notes are on the crystal's structure and ground state.", "In r²SCAN, a gap as narrow as this crystal's is often half the real one, or less."], "on_the_method": {"known_error": "These bands' gap is far from HSE06's, which our tests don't cover, and a light band's mass can then be off by a factor of two or more."}}, "run_times": {"this_property": ["r²SCAN single point with band energies, 4 runs (6 atoms, 196 k-points): from 10 s (bands at 36 k-points) to 16 s (bands at 96 k-points) on 4 vCPUs (AMD EPYC), summing to 54 s.", "r²SCAN single point with band energies, 2 runs (6 atoms, 196 k-points, bands at 320 k-points): 8 to 9 s each on 16 vCPUs (AMD EPYC).", "BoltzTraP2, band interpolation and Boltzmann transport (6 atoms, 4 bands, 260 irreducible k-points): 18 s on 4 vCPUs (AMD EPYC).", "Together these used 9.3 vCPU-minutes."]}}